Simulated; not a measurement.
{"formula": "Y4AgZnAl2", "space_group": "R-3m", "property": "optical response and colour of a metal", "method": {"name": "r²SCAN", "program": "dft", "known_error": "In our tests on 21 metals, its reflectance near 633 nm missed the measured one by 4 percentage points in the median, but by 19 to 28 in copper, TiN and AuAl₂, and in an earlier test by 38 in VN."}, "notes": ["The spectrum is that of independent particles, without local fields or spin–orbit coupling. The free electrons' damping isn't calculated, but taken as 0.1 eV. The transitions between bands are smeared by 0.1 eV, and their lifetimes, which would smooth peaks and dips, are left out.", "A reflectance is a flat surface's at normal incidence, and the colour is that of its mirror reflection in daylight. They and ε are means over polarisations. The film is free-standing and has that mean ε, and the sunlight is AM1.5G. The sphere is far smaller than the wavelength, and a value for a range is a mean over photon energy.", "The lowest plasmon is taken as the first energy at which ε₁ rises through zero with an ε₂ under 2, or under 5 if that zero is sharp. The strongest peak of energy loss can lie far higher. Over 8 eV ε₁ often grazes zero, so the plasmon can be many eV wide, and another zero could have counted. Its energy hasn't been tested against measurement."], "values": {"unscreened_plasma_energy_of_free_electrons_eV": 3.05, "polarisation_of_plasmon_and_onset": "none, as they are those of the mean ε", "lowest_plasmon_eV": 12.4, "interband_onset_eV": null, "reflectance_percent": {"450 nm": 51, "550 nm": 50, "633 nm": 54, "650 nm": 54}, "permittivity_at_633_nm": {"ε1": 1.1, "ε2": 21}, "interband_ε2": {"0.5 eV": 33, "0.75 eV": 22, "1 eV": 12, "1.25 eV": 24, "1.5 eV": 28, "2 eV": 21, "3 eV": 14, "5 eV": 4.4}, "colour_CIELAB": {"L*": 77, "a*": 2, "b*": 1, "C*": 3}, "sunlight_absorbed_by_an_opaque_piece_percent": 47, "daylight_through_a_10_nm_film_percent": 25, "width_of_hyperbolic_range_eV": 0.0, "absorption_of_a_small_sphere_in_water_um2_per_um3": {"400 to 700 nm": 15, "700 to 1350 nm": 4.6}, "mean_interband_ε2_from_800_to_2500_nm": 24}, "structure": {"cell": {"a": 5.116, "c": 25.038}, "sites": [["Y", "6c", 0, 0, 0.1261], ["Y", "6c", 0, 0, 0.3761], ["Ag", "3a", 0, 0, 0], ["Zn", "3b", 0, 0, 0.5], ["Al", "6c", 0, 0, 0.2504]], "relaxed_in": "r²SCAN", "starting_structure": "a calculated one from the Alexandria database"}, "ground_state": {"method": "r²SCAN", "program": "dft", "energy_above_hull_meV_per_atom": 17, "magnetic_order": "none"}, "notes_on_the_results": {"notes": ["The free electrons' plasma energy is 3.05 eV (3.0 across c and 3.1 along c). The mean ε₁ first rises through zero at 0.51 eV, but with an ε₂ of 41 that is too damped to count as a plasmon. The lowest zero that is sharp, or has little loss, is the plasmon at 12.40 eV.", "Up to 8 eV, the mean ε₂ of the transitions between bands has local peaks of 41 at 0.6 eV, 28 at 1.4 eV and 6.4 at 6.6 eV. It is already over 1 at 0.3 eV, the lowest energy that is looked at, so no onset is given. A clear window, in which it stays under 1 just above the plasmon, is looked for only where the plasmon lies under 5 eV.", "Between 0.5 and 5 eV, a small sphere of it in water absorbs with its most prominent peak at 4.90 eV, where its cross-section for each volume is 110 μm² per μm³ and ε is −2.4 + 4.5i for the polarisation that absorbs most. The sphere's plasmon needs ε₁ near −3.5 and a small ε₂.", "From 2.02 eV to 2.23 eV, ε₁ is negative for one polarisation and positive for another, and that is the widest of several such stretches. But to count as hyperbolic it has to be larger in size than ε₂ in both, and no such range is 0.05 eV wide. Within that stretch it comes nearest at 2.16 eV, where ε is −0.68 + 18i across c and 0.60 + 17i along c."]}, "run_times": {"this_property": ["r²SCAN single point with independent-particle optics (8 atoms, 392 k-points, 115 bands, k·p interpolation between the k-points): 52 s on 4 vCPUs (AMD EPYC)."]}}